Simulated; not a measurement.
{"formula": "NbW2Se4S2", "space_group": "R3m", "property": "orbital make-up of the electronic states", "method": {"name": "r²SCAN+rVV10, with Löwdin's projections of the states", "program": "our DFT code", "known_error": "In our tests on 61 crystals, our DFT code and VASP agreed within 0.05 eV on a centre and 1 point on a share nine times in ten, but another choice of orbitals often changes a share by 10 to 60% of itself, and typically moves a centre by 0.1 eV, or by 0.3 for an early metal's d and 0.7 for a metal's p."}, "notes": ["Our DFT code projects the states on free atoms' orbitals, made orthogonal by Löwdin's method, and our own script averages over energy, so counts and shares are approximate.", "A shell's centre is the mean energy of the middle 80% of its filled states, over all its element's atoms, and its marks are the means around their 10% and 90% points. Its count includes its share of the bonds, so a formally empty shell has one too.", "Energies are from the Fermi level, and states are counted down to −17 eV. A shell may have gaps between its marks, so its centre is a mean and needn't be a level. Weight in a distant band can pull a mark far out, and the centre too.", "Densities of states are of both spins, and are converged to about 5%, except beside narrow peaks and in dips. Those at the Fermi level are averaged over about 0.1 eV, so beside a steep edge they take in its tail.", "The rest of the states lies in shells that aren't named, such as most elements' outer s, or in no orbital, as between the atoms. Most metals' empty p shells aren't projected on, so their neighbours' counts and shares take in part of that weight.", "These states are calculated without spin–orbit coupling, which would split Se 4p and W 5d."], "caution": "The crystal's structure or ground state is in some doubt; see the notes after the results.", "structure": {"cell": {"a": 3.316, "c": 57.546}, "sites": [["Nb", "3a", 0, 0, 0], ["W", "3a", 0, 0, 0.2232], ["W", "3a", 0, 0, 0.7766], ["Se", "3a", 0, 0, 0.0811], ["Se", "3a", 0, 0, 0.1387], ["Se", "3a", 0, 0, 0.8611], ["Se", "3a", 0, 0, 0.9187], ["S", "3a", 0, 0, 0.3061], ["S", "3a", 0, 0, 0.3606]], "relaxed_in": "r²SCAN+rVV10", "starting_structure": "a calculated one from the Alexandria database"}, "values": {"filled_shells": {"Nb 4d": {"electrons_per_atom": 4.0, "centre_eV": null, "lower_mark_eV": null, "upper_mark_eV": -0.6}, "W 5d": {"electrons_per_atom": 5.0, "centre_eV": -2.97, "lower_mark_eV": null, "upper_mark_eV": -0.7}, "Se 4p": {"electrons_per_atom": 4.2, "centre_eV": -3.51, "lower_mark_eV": -5.9, "upper_mark_eV": -1.3}, "S 3p": {"electrons_per_atom": 4.4, "centre_eV": -3.2, "lower_mark_eV": -5.2, "upper_mark_eV": -1.4}}, "states_at_the_fermi_level_per_eV_per_atom": 0.29, "mean_states_per_eV_per_atom_in_ranges_from_the_fermi_level": {"−1.5 to 0 eV": 0.49, "−0.3 to 0 eV": 0.23, "0 to 0.3 eV": 0.22, "0 to 1.5 eV": 0.073}, "shares_at_the_fermi_level_percent": {"Nb 4d": 62, "S 3p": 16, "W 5d": 12, "Se 4p": 5, "the rest": 6}, "states_at_the_fermi_level_per_eV_per_atom_of_its_element": {"Nb 4d": 1.63, "W 5d": 0.15, "Se 4p": 0.031, "S 3p": 0.2}}, "ground_state": {"method": "r²SCAN+rVV10", "program": "our DFT code", "energy_above_hull_meV_per_atom": 28, "magnetic_order": "antiferromagnetic", "kind_of_order_is_decided_in_this_method": false}, "notes_on_the_results": {"notes": ["Part of Nb 4d lies far down, among the s bands, which pull its lower mark down to −9.3 eV, and can pull its centre too, which comes out at −3.32 eV, so neither is given as a value.", "Part of W 5d lies far down, among the s bands, which pull its lower mark down to −7.9 eV, so that isn't given as a value.", "Within 1.5 eV of the Fermi level the density of states, per eV and atom and averaged over about 0.1 eV, is highest (0.88) at −0.85 eV. It stays above half of that from −1.13 to −0.48 eV. Within 1.5 eV of the Fermi level it is lowest (0.005) at +1.40 eV.", "The remaining notes are on the crystal's structure and ground state.", "The crystal's relaxation began in space group P3m1 with 9 atoms in the primitive cell, and didn't keep that symmetry.", "The magnetic order is undecided, since the lowest states are too close to rank with confidence. DFT often gives a metal weak moments that the real one lacks, so this one's may not be real."]}, "run_times": {"this_property": ["Our DFT code, r²SCAN+rVV10 single point with density of states (18 atoms, 432 k-points, 1,587-point k-mesh for the density of states, spin-polarised): 21 min on 32 vCPUs (Intel Xeon).", "Our DFT code, r²SCAN+rVV10 single point with density of states (18 atoms, 1,083 k-points, 1,587-point k-mesh for the density of states, spin-polarised): 31 min on 16 vCPUs (AMD EPYC).", "Together these used 20 vCPU-hours."]}}